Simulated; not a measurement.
{"material": "TiSi on 6H-SiC(0001)", "family": "contacts to silicon carbide", "design": {"semiconductor": "6H-SiC", "face": "(0001)", "contact": "TiSi"}, "name": "TiSi on 6H-SiC(0001)", "semiconductor": "6H-SiC", "semiconductor_face": "(0001)", "contact": "TiSi", "contact_structure": "FeB type", "contact_space_group": "Pnma", "spin": "none, so any magnetic order is left out", "terminating_element": null, "segregated_element": null, "method": "Periodic cells of alternating semiconductor and contact, each with two interfaces and its own orientation of the contact, which takes the strain. The learned potential PET-MAD chose each cell's endings and arrangement. Our DFT code then relaxed all but the semiconductor's middle in r²SCAN (PAW, 480 eV). A barrier joins r²SCAN's Fermi level to the bulk's HSE06 band edges through the electrostatic potential in that middle, with spin–orbit coupling in the valence edge. It is the named face's, and the interface energy is the mean of that face's and the opposite one's. The interface energy is against the bulk semiconductor and the strained contact, whose strain energy is the learned potential's, at the chemical potentials given, and against the pure element for any added atoms. A relaxation has settled once its forces are under 0.12 eV/Å and the next step promises under 0.03 eV, or once they are under 0.35 eV/Å and two steps have gained under 0.03 eV.", "check_against_measurements": {"summary": "This method failed its comparison with measurements on such contacts. Against 8 published barriers of cleanly laid or reacted contacts on bare 6H-SiC, it was 0.39 eV off (root mean square), and 0.18 eV too high on average. Seven more, on oxygen-covered 3C-SiC, were 0.71 eV too low. Over all 15, the difference between two contacts was 0.51 eV off, which is worse than the 0.41 eV of predicting none, and had the right sign in only 12 of 23 pairs that differ by 0.2 eV or more. Most compounds, and interface energies, are unchecked. The calculated gaps are 0.11 to 0.14 eV under the measured ones in Hara's thesis (Kyoto University). So these values are this method's, and aren't known to be a real contact's.", "properties": {}}, "notes": ["with one cell, the barrier is that of the arrangement found, and another search could give a different one", "on this polar face the barrier is rough, as the potential's slope in the semiconductor's middle is followed in a straight line to the face", "every interface is clean and at 0 K; the search lets the outer 3 to 4 Å of each crystal mix, which for a reactive metal can take up most or all of the contact, as that may be only 11 Å thick", "the search is short and can miss the lowest arrangement, and the barriers have no image lowering or band bending", "the k-mesh is shifted to leave out the zone's centre, so states at a band's very edge aren't sampled; a negative barrier means that the Fermi level lies in the band, and its size is rough", "VASP supplied the band edges' small steps from the k-mesh to the true extrema, and the spin–orbit shift", "the search could add or remove outer atoms, so the element that meets the contact needn't be the one that usually ends this face"], "electron_barrier_eV": 0.92, "hole_barrier_eV": 1.99, "hse06_band_gap_eV": 2.91, "interface_energy_J_per_m2": 1.9, "values_are": "means over the cells", "cells_without_a_result": 0, "barrier_standard_error_eV": 0.27, "barrier_standard_error_is": "from the 0.27 eV by which such a contact's cells usually scatter", "chemical_potentials_against_the_elements_eV": {"Si": -0.36, "C": -0.36, "Ti": -1.25}, "cells": [{"contact_face": "(010)", "contact_strains_percent": [6.8, -5.4], "area_angstrom2": 32.8, "formula": "C36Si52Ti16", "electron_barrier_eV": 0.92, "hole_barrier_eV": 1.99, "interface_energy_J_per_m2": 1.9, "rough_electron_barrier_at_the_opposite_face_eV": 1.04, "k_mesh": [6, 4, 1], "largest_force_eV_per_angstrom": 0.104, "relaxation_settled": true, "thickest_mixed_layer_angstrom": 0.0, "contact_atoms": 32, "contact_atoms_over_3.6_angstrom_from_the_semiconductors": 24, "structure_from_the_learned_potential": {"lattice_angstrom": [[0.0, 5.329, 0.0], [-6.153, 0.0, 0.0], [-3.039, -1.142, 37.615]], "species": ["Ti", "Ti", "Si", "Si", "Ti", "Si", "Si", "Ti", "C", "C", "C", "C", "Si", "Si", "Si", "Si", "C", "C", "C", "C", "Si", "Si", "Si", "Si", "C", "C", "C", "C", "Si", "Si", "Si", "Si", "C", "C", "C", "C", "Si", "Si", "Si", "Si", "C", "C", "C", "C", "Si", "Si", "Si", "Si", "C", "C", "C", "C", "Si", "Si", "Si", "Si", "C", "C", "C", "C", "Si", "Si", "Si", "Si", "C", "C", "C", "C", "Si", "Si", "Si", "Si", "C", "C", "C", "C", "Si", "Si", "Si", "Si", "Ti", "Si", "Si", "Ti", "Si", "Si", "Ti", "Ti", "Ti", "Si", "Ti", "Si", "Ti", "Ti", "Si", "Si", "Ti", "Si", "Ti", "Si", "Ti", "Ti", "Si", "Si"], "cartesian_positions_angstrom": [[-2.948, 1.49, -14.104], [-6.028, 0.159, -14.093], [-3.73, 4.072, -14.081], [-0.591, 2.883, -14.058], [-1.944, 4.1, -12.283], [-4.294, 0.346, -12.245], [-1.238, 1.334, -12.238], [-4.97, 2.908, -12.143], [-3.103, 3.553, -10.422], [-0.035, 3.556, -10.416], [-4.594, 0.939, -10.411], [-1.53, 0.859, -10.386], [-3.054, 1.797, -9.779], [-4.628, 4.466, -9.777], [-0.009, 1.782, -9.758], [-1.544, 4.42, -9.712], [-3.071, 1.776, -7.882], [-4.623, 4.444, -7.88], [-6.147, 1.772, -7.871], [-1.545, 4.437, -7.848], [-4.61, 2.665, -7.244], [-3.087, 0.004, -7.236], [-1.537, 2.654, -7.231], [-6.151, 5.328, -7.23], [-3.08, 5.329, -5.347], [-4.615, 2.665, -5.35], [-0.002, -0.0, -5.344], [-1.538, 2.663, -5.344], [-4.616, 4.44, -4.718], [0.001, 1.777, -4.718], [-1.54, 4.441, -4.718], [-3.078, 1.776, -4.718], [-4.615, 4.441, -2.831], [0.0, 1.776, -2.831], [-1.538, 4.441, -2.831], [-3.077, 1.776, -2.831], [0.0, 3.553, -2.204], [-1.538, 0.888, -2.204], [-3.077, 3.553, -2.204], [-4.615, 0.888, -2.204], [0.0, 3.553, -0.317], [-1.538, 0.888, -0.317], [-3.077, 3.553, -0.317], [-4.615, 0.888, -0.317], [-3.077, 5.329, 0.314], [-4.615, 2.664, 0.314], [0.0, 0.0, 0.314], [-1.538, 2.664, 0.314], [-3.077, 5.329, 2.206], [-4.615, 2.664, 2.206], [0.0, 0.0, 2.206], [-1.538, 2.664, 2.206], [0.0, 3.553, 2.831], [-1.538, 0.888, 2.831], [-3.077, 3.553, 2.831], [-4.615, 0.888, 2.831], [0.002, 3.553, 4.727], [-1.54, 0.888, 4.719], [-3.075, 3.557, 4.728], [-4.616, 0.889, 4.718], [-4.616, 4.447, 5.348], [-0.002, 1.771, 5.343], [-1.533, 4.446, 5.349], [-3.079, 1.775, 5.34], [-0.004, 1.767, 7.238], [-3.086, 1.772, 7.229], [-4.613, 4.453, 7.248], [-1.525, 4.447, 7.25], [-1.547, 2.662, 7.838], [-4.624, 2.672, 7.842], [-3.066, 5.326, 7.87], [-6.144, 0.004, 7.901], [-1.569, 2.658, 9.711], [-4.645, 2.685, 9.716], [-3.058, 5.324, 9.787], [-6.137, 0.008, 9.87], [-3.116, 1.793, 10.337], [-0.023, 1.836, 10.368], [-1.52, 4.397, 10.428], [-4.574, 4.418, 10.454], [-5.981, 0.209, 12.5], [-0.583, 2.854, 12.567], [-3.683, 1.815, 12.614], [-2.923, 4.436, 12.673], [-1.117, 4.412, 14.426], [-4.25, 0.282, 14.429], [-1.885, 1.676, 14.451], [-4.978, 3.014, 14.46], [-2.916, 4.34, 16.254], [-3.661, 1.748, 16.259], [-5.993, 0.357, 16.279], [-0.595, 2.941, 16.268], [-1.894, 1.675, 18.087], [-4.97, 3.013, 18.074], [-1.151, 4.42, 18.082], [-4.219, 0.268, 18.08], [-2.914, 4.34, 19.898], [-3.671, 1.755, 19.895], [-5.989, 0.348, 19.897], [-0.578, 2.94, 19.898], [-1.892, 1.669, 21.693], [-4.968, 3.008, 21.731], [-1.146, 4.418, 21.715], [-4.218, 0.275, 21.718]]}, "structure_relaxed_in_r2scan": {"lattice_angstrom": [[0.0, 5.329, 0.0], [-6.153, 0.0, 0.0], [-2.933, -1.221, 37.726]], "species": ["Ti", "Ti", "Si", "Si", "Ti", "Si", "Si", "Ti", "C", "C", "C", "C", "Si", "Si", "Si", "Si", "C", "C", "C", "C", "Si", "Si", "Si", "Si", "C", "C", "C", "C", "Si", "Si", "Si", "Si", "C", "C", "C", "C", "Si", "Si", "Si", "Si", "C", "C", "C", "C", "Si", "Si", "Si", "Si", "C", "C", "C", "C", "Si", "Si", "Si", "Si", "C", "C", "C", "C", "Si", "Si", "Si", "Si", "C", "C", "C", "C", "Si", "Si", "Si", "Si", "C", "C", "C", "C", "Si", "Si", "Si", "Si", "Ti", "Si", "Si", "Ti", "Si", "Si", "Ti", "Ti", "Ti", "Si", "Ti", "Si", "Ti", "Ti", "Si", "Si", "Ti", "Si", "Ti", "Si", "Ti", "Ti", "Si", "Si"], "cartesian_positions_angstrom": [[-3.034, 1.496, -14.119], [-6.112, 0.155, -14.118], [-3.796, 4.095, -14.111], [-0.664, 2.87, -14.088], [-2.045, 4.052, -12.327], [-4.375, 0.346, -12.261], [-1.314, 1.311, -12.255], [-5.066, 2.936, -12.207], [-3.081, 3.56, -10.412], [-0.005, 3.545, -10.399], [-4.582, 0.91, -10.408], [-1.513, 0.884, -10.387], [-3.046, 1.799, -9.786], [-4.609, 4.453, -9.769], [0.009, 1.779, -9.756], [-1.516, 4.432, -9.736], [-3.061, 1.776, -7.883], [-4.61, 4.443, -7.872], [-6.134, 1.771, -7.868], [-1.53, 4.442, -7.862], [-4.598, 2.666, -7.242], [-3.072, 0.005, -7.241], [-1.527, 2.66, -7.239], [-6.141, 5.329, -7.232], [-3.072, 5.331, -5.347], [-4.607, 2.667, -5.348], [0.005, 0.001, -5.342], [-1.531, 2.666, -5.347], [-4.609, 4.441, -4.718], [0.006, 1.778, -4.718], [-1.534, 4.442, -4.718], [-3.071, 1.777, -4.718], [-4.615, 4.441, -2.831], [0.0, 1.776, -2.831], [-1.538, 4.441, -2.831], [-3.077, 1.776, -2.831], [0.0, 3.553, -2.204], [-1.538, 0.888, -2.204], [-3.077, 3.553, -2.204], [-4.615, 0.888, -2.204], [0.0, 3.553, -0.317], [-1.538, 0.888, -0.317], [-3.077, 3.553, -0.317], [-4.615, 0.888, -0.317], [-3.077, 5.329, 0.314], [-4.615, 2.664, 0.314], [0.0, 0.0, 0.314], [-1.538, 2.664, 0.314], [-3.077, 5.329, 2.206], [-4.615, 2.664, 2.206], [0.0, 0.0, 2.206], [-1.538, 2.664, 2.206], [0.0, 3.553, 2.831], [-1.538, 0.888, 2.831], [-3.077, 3.553, 2.831], [-4.615, 0.888, 2.831], [-0.007, 3.569, 4.721], [-1.548, 0.909, 4.716], [-3.083, 3.579, 4.722], [-4.625, 0.91, 4.714], [-4.628, 4.47, 5.344], [-0.012, 1.793, 5.346], [-1.54, 4.469, 5.346], [-3.089, 1.803, 5.335], [-0.024, 1.808, 7.242], [-3.101, 1.824, 7.213], [-4.635, 4.491, 7.235], [-1.54, 4.489, 7.242], [-1.569, 2.712, 7.848], [-4.644, 2.717, 7.842], [-3.088, 5.379, 7.842], [-6.161, 0.045, 7.908], [-1.599, 2.743, 9.731], [-4.666, 2.75, 9.714], [-3.088, 5.416, 9.71], [-6.16, 0.075, 9.893], [-3.15, 1.852, 10.338], [-0.05, 1.917, 10.379], [-1.596, 4.506, 10.454], [-4.555, 4.489, 10.451], [-5.95, 0.075, 12.514], [-0.472, 2.731, 12.642], [-3.624, 1.605, 12.639], [-2.903, 4.209, 12.801], [-1.053, 4.287, 14.481], [-4.244, 0.174, 14.493], [-1.826, 1.521, 14.49], [-4.898, 2.897, 14.519], [-2.883, 4.237, 16.283], [-3.607, 1.634, 16.318], [-5.968, 0.26, 16.344], [-0.537, 2.826, 16.32], [-1.842, 1.57, 18.144], [-4.912, 2.922, 18.132], [-1.121, 4.321, 18.142], [-4.183, 0.17, 18.142], [-2.89, 4.246, 19.972], [-3.621, 1.667, 19.967], [-5.961, 0.266, 19.967], [-0.534, 2.846, 19.966], [-1.848, 1.593, 21.789], [-4.924, 2.92, 21.814], [-1.118, 4.34, 21.785], [-4.192, 0.19, 21.792]]}}], "run_times": ["structure search with the learned potential PET-MAD, 2 runs (104 to 205 atoms): 334 to 1,007 s each on 16 vCPUs (AMD EPYC, Intel Xeon).", "r²SCAN relaxation in our DFT code (104 atoms): 85 s on 16 vCPUs (AMD EPYC).", "r²SCAN single point in our DFT code (104 atoms): 147 s on 16 vCPUs (AMD EPYC)."]}